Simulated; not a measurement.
{"material": "amorphous Ge₀.₇Si₀.₃O₂ on monolayer WSe₂", "family": "amorphous insulators on monolayer channels", "design": {"channel": "WSe2", "host": "Ge", "guest": "Si", "share": 0.3, "nitrogen": 0}, "what": "one periodic stack of amorphous Ge₀.₇Si₀.₃O₂ and monolayer WSe₂, with two interfaces", "formula": "W12Ge32H8O96Se24Si14", "method": "A stack is periodic, with one perfect trigonal prismatic sheet of 12 formula units between the two faces of a film of the insulator. The film was melted and quenched alone by the learned potential PET-MAD, with every mass set to 25 u, and four hydrogens on each face, which extra anions balance (two H₂O in an oxide). Restraints kept it within 21 Å, the anions apart, and each hydrogen on an anion near its face. That potential, with D3's dispersion, laid the sheet on the film and set the stack's height. Then r²SCAN+rVV10 relaxed its atoms for up to about eight steps at Γ, and r²SCAN at one other k-point lined up the sheet and the film's middle by the potentials at their atoms. The insulator's edges are medians over 6 cells of the glass alone, which PET-MAD quenched and r²SCAN relaxed. They are from PBE0 with 1/ε∞ of exact exchange, in one snapshot of PET-MAD's zero-point and 300 K vibrations. The sheet is cut from the 2H crystal, as r²SCAN+rVV10 relaxes that. Its edges are the free sheet's in HSE06, each moved as spin–orbit coupling moves r²SCAN's. The code is our DFT code, but for the crystal, the spin–orbit shifts and the glass's ε∞, which are VASP's.", "check_against_measurements": {"summary": "This method failed its check, against 20 barriers for holes by photoemission on MoS₂ and WS₂ of one or more layers. A change of insulator was 1.31 eV off (root mean square), where 0.5 was allowed and predicting no change gives 1.28. The values were 1.0 eV off, and the worst, one each of TiO₂ and ZnO, 2.5 eV. Three changes of channel on silica were 0.95 eV off, against 0.57. Six conduction edges by internal photoemission were from 0.4 eV too low to 1.4 eV too high. These figures are from before hydrogen was tethered to the anions in the melt. The channel's gap, which the barrier for electrons subtracts, is unchecked, as are the density, the permittivity and the bonds.", "properties": {}}, "caveats": ["The barriers rest on the dipoles of the film's faces, which the potential and the assumed amount of hydrogen set, and the standard errors leave that out. The potential feels no long-range field, and nothing keeps a film unpolarised. So a stack's barriers are for the film's middle, between faces whose own can differ by 2 eV. An insulator that is grown on a sheet may meet it quite differently, and its screening of the sheet's gap isn't included.", "A stack has a gap if r²SCAN gives it over 0.3 eV at its one k-point. The others are averaged in, and the mean is unsound if they are the majority.", "By our own rule, a cell is partly crystallised if its cations' strongest Bragg peak is over half a perfect crystal's. Glassy ones have 0.15 to 0.4 of it, and some lie between.", "The hybrid's gaps of these glasses can miss those of real films by about 2 eV either way. Silica's is 9.9 eV against a measured 8.9 (Afanas'ev and Stesmans, 2000).", "The quick quench leaves defects in some films, such as molecules of water, or silicon with under four anions."], "this_stack": {"electron_barrier_ev": 0.662, "hole_barrier_ev": 5.021, "r2scan_gap_at_one_k_point_ev": 1.339}, "mean_of_all_stacks": {"electron_barrier_ev": 0.684, "hole_barrier_ev": 4.999, "percent_with_a_gap": 81.25}, "partly_crystallised": false, "strongest_bragg_peak_of_the_cations": 0.171, "closest_pair_across_without_hydrogen": {"atoms": "Se–O", "angstrom": 2.84}, "hydrogens_on_no_anion": 0, "oxygens_with_two_or_more_hydrogens": 2, "silicons_with_under_four_anions": 0, "quench_ps": 14.7, "structure_from_learned_potential": {"lattice_angstrom": [[11.424, 0.0, 0.0], [-5.712, 9.894, 0.0], [0.0, 0.0, 28.587]], "sites_fractional": [["W", 0.1747, 0.6393, 0.0477], ["Se", 0.8418, 0.3041, 0.9893], ["Se", 0.8415, 0.3046, 0.1058], ["W", 0.3425, 0.9713, 0.0472], ["Se", 0.0086, 0.6377, 0.9891], ["Se", 0.0074, 0.6383, 0.1055], ["W", 0.1751, 0.1374, 0.0468], ["Se", 0.8419, 0.8043, 0.9886], ["Se", 0.8416, 0.8042, 0.1049], ["W", 0.3427, 0.4711, 0.0469], ["Se", 0.0085, 0.1382, 0.9888], ["Se", 0.0085, 0.1365, 0.1052], ["W", 0.5081, 0.8039, 0.0471], ["Se", 0.1732, 0.4718, 0.9906], ["Se", 0.1755, 0.4707, 0.1046], ["W", 0.5095, 0.3042, 0.0472], ["Se", 0.1758, 0.9708, 0.9887], ["Se", 0.1746, 0.9708, 0.1047], ["W", 0.6752, 0.638, 0.0466], ["Se", 0.3433, 0.304, 0.9892], ["Se", 0.3419, 0.3035, 0.1046], ["W", 0.8418, 0.9709, 0.0469], ["Se", 0.5083, 0.6376, 0.9885], ["Se", 0.5087, 0.6374, 0.105], ["W", 0.6757, 0.1372, 0.0477], ["Se", 0.3414, 0.8039, 0.9891], ["Se", 0.3425, 0.8054, 0.1056], ["W", 0.8416, 0.4711, 0.0472], ["Se", 0.5107, 0.1377, 0.9897], ["Se", 0.5085, 0.1377, 0.1056], ["W", 0.0081, 0.8042, 0.0468], ["Se", 0.6756, 0.4712, 0.9889], ["Se", 0.6752, 0.472, 0.1051], ["W", 0.0067, 0.3027, 0.0476], ["Se", 0.675, 0.9706, 0.989], ["Se", 0.675, 0.9697, 0.1051], ["Ge", 0.9598, 0.616, 0.7513], ["O", 0.0292, 0.5806, 0.2917], ["O", 0.2401, 0.9426, 0.39], ["O", 0.6622, 0.9777, 0.3723], ["O", 0.331, 0.3229, 0.2925], ["Ge", 0.4432, 0.2576, 0.6412], ["O", 0.8142, 0.2842, 0.5999], ["O", 0.6189, 0.3359, 0.6364], ["Ge", 0.2079, 0.032, 0.6875], ["O", 0.1363, 0.6218, 0.6351], ["Ge", 0.3028, 0.6561, 0.631], ["Si", 0.1305, 0.5545, 0.3262], ["O", 0.7867, 0.504, 0.5599], ["O", 0.4645, 0.6229, 0.7632], ["Ge", 0.0968, 0.9767, 0.2594], ["O", 0.4663, 0.2077, 0.3284], ["O", 0.2056, 0.9815, 0.8291], ["O", 0.943, 0.9571, 0.8125], ["O", 0.2112, 0.8859, 0.671], ["O", 0.8218, 0.6393, 0.289], ["O", 0.8218, 0.0592, 0.8732], ["O", 0.9907, 0.0228, 0.4882], ["O", 0.2989, 0.5276, 0.5981], ["O", 0.0467, 0.6067, 0.519], ["Ge", 0.9301, 0.3337, 0.4022], ["O", 0.6351, 0.7277, 0.3843], ["Si", 0.3711, 0.4427, 0.5844], ["O", 0.0217, 0.3218, 0.8725], ["O", 0.0782, 0.7099, 0.4316], ["O", 0.4743, 0.7667, 0.3299], ["O", 0.4579, 0.7975, 0.4208], ["O", 0.8521, 0.6409, 0.9021], ["O", 0.2299, 0.517, 0.2963], ["O", 0.926, 0.1907, 0.4252], ["Si", 0.4113, 0.5885, 0.8166], ["O", 0.4106, 0.8133, 0.6057], ["O", 0.6748, 0.8128, 0.6145], ["O", 0.2079, 0.2113, 0.8504], ["Ge", 0.1852, 0.351, 0.8608], ["O", 0.3104, 0.2355, 0.3815], ["O", 0.2075, 0.6952, 0.3566], ["Si", 0.572, 0.2333, 0.2869], ["Ge", 0.0782, 0.7306, 0.6516], ["O", 0.7057, 0.0376, 0.655], ["O", 0.437, 0.8129, 0.235], ["Si", 0.8336, 0.021, 0.2586], ["Si", 0.4664, 0.8695, 0.5536], ["O", 0.4709, 0.2137, 0.8085], ["Ge", 0.726, 0.1176, 0.3362], ["O", 0.0527, 0.425, 0.3599], ["O", 0.8656, 0.235, 0.7892], ["O", 0.0427, 0.5173, 0.749], ["Ge", 0.7899, 0.9086, 0.8422], ["O", 0.2173, 0.0851, 0.2181], ["O", 0.685, 0.5883, 0.469], ["O", 0.7496, 0.8327, 0.5149], ["Ge", 0.531, 0.7688, 0.274], ["Si", 0.4676, 0.7308, 0.7258], ["Ge", 0.5135, 0.8753, 0.8098], ["Ge", 0.7317, 0.6738, 0.4157], ["O", 0.1377, 0.0835, 0.6424], ["O", 0.4549, 0.345, 0.4814], ["Si", 0.5602, 0.8163, 0.3788], ["O", 0.7794, 0.574, 0.3825], ["O", 0.7762, 0.2605, 0.3707], ["O", 0.1901, 0.0492, 0.3095], ["Ge", 0.064, 0.9213, 0.7924], ["O", 0.1175, 0.0058, 0.7389], ["O", 0.3982, 0.9526, 0.5332], ["Ge", 0.4177, 0.1093, 0.5453], ["Ge", 0.1947, 0.0604, 0.3706], ["Ge", 0.5518, 0.1646, 0.8521], ["O", 0.493, 0.2403, 0.239], ["O", 0.9466, 0.7757, 0.5149], ["O", 0.5057, 0.9958, 0.8438], ["Ge", 0.7448, 0.916, 0.5654], ["Ge", 0.8565, 0.2136, 0.8502], ["O", 0.8703, 0.9463, 0.6757], ["O", 0.6782, 0.9092, 0.7993], ["O", 0.3058, 0.3645, 0.2105], ["O", 0.7257, 0.2513, 0.8669], ["Si", 0.7137, 0.8992, 0.6634], ["Si", 0.8889, 0.86, 0.4894], ["O", 0.6296, 0.9696, 0.5522], ["O", 0.9522, 0.6691, 0.6946], ["O", 0.4898, 0.6057, 0.2568], ["O", 0.7253, 0.7692, 0.8761], ["Si", 0.4133, 0.3127, 0.3396], ["O", 0.0578, 0.8093, 0.2528], ["O", 0.4245, 0.1554, 0.8924], ["Ge", 0.3391, 0.2437, 0.2379], ["O", 0.4206, 0.7398, 0.52], ["O", 0.2574, 0.4613, 0.8141], ["Ge", 0.034, 0.1305, 0.4403], ["Si", 0.1423, 0.7793, 0.3822], ["O", 0.434, 0.5615, 0.4566], ["O", 0.2648, 0.3156, 0.5525], ["O", 0.3518, 0.6521, 0.6876], ["Ge", 0.2877, 0.249, 0.5005], ["Ge", 0.9422, 0.6505, 0.5504], ["O", 0.3717, 0.1199, 0.6025], ["O", 0.9404, 0.4438, 0.4457], ["Ge", 0.8813, 0.3652, 0.7531], ["O", 0.5878, 0.2393, 0.5404], ["O", 0.5018, 0.5497, 0.8502], ["Ge", 0.3196, 0.1499, 0.8439], ["O", 0.8556, 0.1204, 0.3027], ["O", 0.54, 0.4651, 0.342], ["Si", 0.0671, 0.5873, 0.4643], ["O", 0.6153, 0.8017, 0.7025], ["O", 0.1856, 0.2653, 0.459], ["O", 0.0465, 0.0491, 0.3898], ["O", 0.0296, 0.7701, 0.3447], ["Ge", 0.703, 0.3409, 0.5842], ["O", 0.5095, 0.5353, 0.5534], ["O", 0.9586, 0.9959, 0.2524], ["O", 0.0056, 0.7465, 0.791], ["Ge", 0.7097, 0.5137, 0.3277], ["O", 0.7046, 0.3786, 0.2966], ["Ge", 0.9831, 0.0733, 0.6374], ["O", 0.4158, 0.7225, 0.8395], ["O", 0.9115, 0.0376, 0.5805], ["O", 0.9887, 0.225, 0.6528], ["Ge", 0.3779, 0.6749, 0.4644], ["O", 0.8227, 0.0889, 0.21], ["O", 0.702, 0.8733, 0.2677], ["O", 0.2044, 0.5819, 0.4569], ["O", 0.4051, 0.3856, 0.6312], ["O", 0.8685, 0.8236, 0.4338], ["O", 0.8095, 0.2937, 0.6996], ["O", 0.3712, 0.1728, 0.6937], ["O", 0.0021, 0.7461, 0.6012], ["O", 0.2597, 0.5685, 0.2082], ["O", 0.445, 0.8444, 0.753], ["O", 0.2868, 0.0977, 0.5092], ["O", 0.8087, 0.4671, 0.7695], ["Ge", 0.5258, 0.5155, 0.4938], ["O", 0.6136, 0.1163, 0.2907], ["O", 0.285, 0.4336, 0.9097], ["Ge", 0.3186, 0.4824, 0.2541], ["Ge", 0.8284, 0.2113, 0.6521], ["Si", 0.9838, 0.6959, 0.2942], ["H", 0.4255, 0.8846, 0.248], ["H", 0.7659, 0.1288, 0.2105], ["H", 0.3134, 0.6688, 0.2121], ["H", 0.2553, 0.5425, 0.1751], ["H", 0.5903, 0.6317, 0.86], ["H", 0.8081, 0.6923, 0.8908], ["H", 0.8682, 0.604, 0.8743], ["H", 0.3786, 0.4795, 0.8981]]}, "structure_after_r2scan": {"lattice_angstrom": [[11.424, 0.0, 0.0], [-5.712, 9.894, 0.0], [0.0, 0.0, 28.587]], "sites_fractional": [["W", 0.159, 0.5828, 0.0523], ["Se", 0.8265, 0.2477, 0.994], ["Se", 0.825, 0.2474, 0.1111], ["W", 0.327, 0.9161, 0.0517], ["Se", 0.9929, 0.5817, 0.9934], ["Se", 0.9929, 0.5825, 0.1108], ["W", 0.1607, 0.0822, 0.052], ["Se", 0.8266, 0.7491, 0.9935], ["Se", 0.8272, 0.7485, 0.1109], ["W", 0.3282, 0.4155, 0.0523], ["Se", 0.9932, 0.0818, 0.9936], ["Se", 0.9945, 0.0801, 0.1107], ["W", 0.4941, 0.7486, 0.0521], ["Se", 0.1575, 0.4136, 0.9952], ["Se", 0.1601, 0.4147, 0.1097], ["W", 0.4941, 0.2484, 0.0521], ["Se", 0.1596, 0.9151, 0.9932], ["Se", 0.1601, 0.9152, 0.1102], ["W", 0.6609, 0.5824, 0.0522], ["Se", 0.3278, 0.2494, 0.9936], ["Se", 0.3278, 0.2482, 0.1106], ["W", 0.8271, 0.9148, 0.0523], ["Se", 0.4943, 0.582, 0.9939], ["Se", 0.4943, 0.5824, 0.1108], ["W", 0.6593, 0.0809, 0.0524], ["Se", 0.3266, 0.7481, 0.9935], ["Se", 0.3276, 0.7506, 0.1099], ["W", 0.827, 0.4153, 0.0523], ["Se", 0.4945, 0.0821, 0.9935], ["Se", 0.4927, 0.0814, 0.1107], ["W", 0.9929, 0.7483, 0.0519], ["Se", 0.6608, 0.4155, 0.9935], ["Se", 0.6602, 0.4153, 0.1106], ["W", 0.991, 0.2458, 0.0529], ["Se", 0.6605, 0.915, 0.9936], ["Se", 0.6602, 0.9145, 0.1109], ["Ge", 0.9721, 0.6317, 0.7517], ["O", 0.025, 0.588, 0.2916], ["O", 0.2361, 0.9475, 0.3927], ["O", 0.665, 0.9912, 0.3715], ["O", 0.3242, 0.3229, 0.295], ["Ge", 0.4437, 0.2727, 0.6399], ["O", 0.8156, 0.3012, 0.6002], ["O", 0.6193, 0.3504, 0.6352], ["Ge", 0.2083, 0.0462, 0.6861], ["O", 0.1401, 0.6424, 0.6299], ["Ge", 0.3075, 0.679, 0.6299], ["Si", 0.1296, 0.5654, 0.3252], ["O", 0.7847, 0.5164, 0.5577], ["O", 0.4616, 0.6389, 0.7612], ["Ge", 0.0926, 0.9825, 0.263], ["O", 0.4722, 0.2198, 0.3308], ["O", 0.2292, 0.0037, 0.8255], ["O", 0.9602, 0.9734, 0.814], ["O", 0.2123, 0.9018, 0.6676], ["O", 0.8201, 0.6496, 0.2879], ["O", 0.8305, 0.0694, 0.8725], ["O", 0.9917, 0.035, 0.4854], ["O", 0.3081, 0.5505, 0.5982], ["O", 0.0445, 0.6188, 0.5184], ["Ge", 0.9291, 0.3439, 0.4009], ["O", 0.6372, 0.7408, 0.382], ["Si", 0.3751, 0.462, 0.5834], ["O", 0.0372, 0.3305, 0.8739], ["O", 0.0687, 0.7118, 0.43], ["O", 0.4804, 0.7846, 0.3266], ["O", 0.4581, 0.8075, 0.4179], ["O", 0.8504, 0.6305, 0.9019], ["O", 0.2299, 0.5309, 0.2949], ["O", 0.9263, 0.1991, 0.4214], ["Si", 0.4205, 0.6075, 0.8162], ["O", 0.4163, 0.8343, 0.6035], ["O", 0.6747, 0.8287, 0.6113], ["O", 0.2297, 0.2322, 0.8449], ["Ge", 0.2025, 0.3657, 0.8617], ["O", 0.3144, 0.2423, 0.3836], ["O", 0.2061, 0.7052, 0.3561], ["Si", 0.5663, 0.2399, 0.2862], ["Ge", 0.0779, 0.7449, 0.6504], ["O", 0.7063, 0.0527, 0.6528], ["O", 0.4125, 0.8209, 0.2335], ["Si", 0.8452, 0.0378, 0.2607], ["Si", 0.4705, 0.8885, 0.5512], ["O", 0.4951, 0.2343, 0.8082], ["Ge", 0.7241, 0.1306, 0.3352], ["O", 0.0537, 0.4364, 0.3594], ["O", 0.8825, 0.252, 0.7896], ["O", 0.0537, 0.5319, 0.7464], ["Ge", 0.8028, 0.92, 0.8419], ["O", 0.1934, 0.0997, 0.2201], ["O", 0.686, 0.6022, 0.4673], ["O", 0.7505, 0.848, 0.5123], ["Ge", 0.5254, 0.7961, 0.2685], ["Si", 0.4686, 0.7509, 0.7253], ["Ge", 0.5333, 0.8965, 0.8098], ["Ge", 0.7323, 0.6848, 0.4132], ["O", 0.1376, 0.0978, 0.641], ["O", 0.4558, 0.3598, 0.4809], ["Si", 0.5623, 0.8295, 0.376], ["O", 0.7766, 0.5819, 0.3806], ["O", 0.7751, 0.2739, 0.37], ["O", 0.2029, 0.0502, 0.3101], ["Ge", 0.081, 0.94, 0.7925], ["O", 0.1189, 0.0188, 0.7373], ["O", 0.4007, 0.9702, 0.5306], ["Ge", 0.4183, 0.1259, 0.5434], ["Ge", 0.1994, 0.0689, 0.3706], ["Ge", 0.574, 0.1866, 0.8531], ["O", 0.4774, 0.237, 0.2399], ["O", 0.9468, 0.7895, 0.514], ["O", 0.5338, 0.02, 0.844], ["Ge", 0.7474, 0.9329, 0.5628], ["Ge", 0.8725, 0.2272, 0.851], ["O", 0.8688, 0.9588, 0.6731], ["O", 0.6938, 0.9208, 0.7973], ["O", 0.3075, 0.3799, 0.2121], ["O", 0.7481, 0.2731, 0.8676], ["Si", 0.7124, 0.9129, 0.6609], ["Si", 0.8894, 0.8723, 0.4872], ["O", 0.6337, 0.9883, 0.549], ["O", 0.9574, 0.6808, 0.6947], ["O", 0.486, 0.6328, 0.2512], ["O", 0.7378, 0.7781, 0.8742], ["Si", 0.4126, 0.3202, 0.3402], ["O", 0.0595, 0.8182, 0.2526], ["O", 0.4433, 0.174, 0.8922], ["Ge", 0.3295, 0.2523, 0.2396], ["O", 0.4248, 0.7581, 0.5178], ["O", 0.2651, 0.4835, 0.8166], ["Ge", 0.0359, 0.1426, 0.4375], ["Si", 0.1382, 0.7863, 0.3817], ["O", 0.4337, 0.5745, 0.4561], ["O", 0.2671, 0.3385, 0.5503], ["O", 0.3478, 0.6809, 0.6878], ["Ge", 0.2875, 0.2661, 0.4994], ["Ge", 0.9404, 0.6636, 0.5497], ["O", 0.3717, 0.1375, 0.6002], ["O", 0.9414, 0.4487, 0.4467], ["Ge", 0.8933, 0.3803, 0.7539], ["O", 0.5894, 0.2539, 0.539], ["O", 0.5141, 0.5653, 0.8462], ["Ge", 0.3423, 0.171, 0.8428], ["O", 0.857, 0.1389, 0.3029], ["O", 0.5376, 0.4751, 0.341], ["Si", 0.0649, 0.5956, 0.4641], ["O", 0.6118, 0.813, 0.6988], ["O", 0.184, 0.2796, 0.4578], ["O", 0.0504, 0.061, 0.3877], ["O", 0.0275, 0.779, 0.344], ["Ge", 0.7031, 0.3548, 0.5832], ["O", 0.5143, 0.5528, 0.5524], ["O", 0.9399, 0.9744, 0.2728], ["O", 0.0285, 0.7663, 0.7898], ["Ge", 0.7061, 0.5217, 0.3255], ["O", 0.6994, 0.388, 0.2931], ["Ge", 0.983, 0.0873, 0.6357], ["O", 0.4327, 0.7443, 0.8393], ["O", 0.9143, 0.0522, 0.578], ["O", 0.9892, 0.2392, 0.6508], ["Ge", 0.3795, 0.6896, 0.4627], ["O", 0.8991, 0.1202, 0.2122], ["O", 0.6906, 0.9137, 0.2567], ["O", 0.2058, 0.597, 0.4568], ["O", 0.4067, 0.4012, 0.6296], ["O", 0.8698, 0.8338, 0.4318], ["O", 0.8132, 0.3053, 0.7012], ["O", 0.3719, 0.1869, 0.6919], ["O", 0.994, 0.7561, 0.6011], ["O", 0.2374, 0.5685, 0.2038], ["O", 0.4595, 0.8703, 0.7537], ["O", 0.286, 0.1143, 0.5079], ["O", 0.8229, 0.4835, 0.7713], ["Ge", 0.5282, 0.5307, 0.4928], ["O", 0.6104, 0.1251, 0.2905], ["O", 0.3022, 0.4391, 0.9113], ["Ge", 0.3164, 0.5079, 0.249], ["Ge", 0.8294, 0.2265, 0.6522], ["Si", 0.9817, 0.7047, 0.2932], ["H", 0.4348, 0.9137, 0.2295], ["H", 0.8501, 0.1559, 0.1957], ["H", 0.287, 0.6679, 0.2], ["H", 0.2166, 0.5213, 0.1727], ["H", 0.6028, 0.6457, 0.8571], ["H", 0.814, 0.6877, 0.8905], ["H", 0.8549, 0.5842, 0.8744], ["H", 0.3951, 0.4862, 0.8994]]}, "definitions": "The barrier for holes is the channel's valence edge less the insulator's, and that for electrons is the insulator's conduction edge less the channel's. By our own rule, the glass's valence edge passes over one filled level for every 20 anions, which in oxides usually puts it 0.2 to 0.7 eV under the highest, and with nitrogen can put it further. Its conduction edge passes over up to as many empty levels that are spread over fewer than ten atoms.", "run_times": ["r²SCAN and HSE06 on the channel in our DFT code, 2 runs (3 to 12 atoms): 24 to 45 s each on 16 vCPUs (AMD EPYC, Intel Xeon).", "melt, quench and vibrations of the glass with PET-MAD, 6 runs (111 atoms): 1,515 to 1,641 s each on 4 vCPUs (AMD EPYC).", "r²SCAN relaxation of the glass in our DFT code, 6 runs (111 atoms): 100 to 684 s each on 16 vCPUs (AMD EPYC).", "levels of the glass in our DFT code, once with HSE06 and twice with dielectric-dependent PBE0, 6 runs (111 atoms): 326 to 715 s each on 16 vCPUs (AMD EPYC, Intel Xeon).", "melt and quench of the film with PET-MAD, 16 runs (150 atoms): 1,009 to 2,237 s each on 4 vCPUs (AMD EPYC, Intel Xeon).", "relaxation of the sheet on the film with PET-MAD and D3, 16 runs (186 atoms): 239 to 808 s each on 4 vCPUs (AMD EPYC, Intel Xeon).", "r²SCAN+rVV10 relaxation of the stack in our DFT code, 16 runs (186 atoms): 89 to 171 s each on 16 vCPUs (AMD EPYC, Intel Xeon)."]}